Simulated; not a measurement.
{"formula": "Ag2In2GeSe6", "space_group": "Cc", "property": "the band gap as a Kohn–Sham gap plus an explicit derivative discontinuity", "method": {"name": "the GLLB-SC potential, starting from the crystal as relaxed in r²SCAN+rVV10", "program": "GPAW 26.7.0", "run_in": "GLLB-SC", "in_general": "Kuisma and colleagues' potential (2010) models exact exchange, and jumps when an electron is added. It runs self-consistently on the ground state's structure, in any antiferromagnetic order, without spin–orbit coupling. Against measured gaps (Tran and Blaha's list, 2017), at measured cells, ours err by 0.35 eV without bias for 29 common s–p semiconductors. They average 0.8 eV too high for 19 wide-gap insulators, and 0.9 too low for four copper(I) compounds. GPAW gives the levels and the discontinuity, and our own scripts find the band edges. Any check in JDFTx uses pseudopotentials from an atomic solver of our own, since it can't read GPAW's files."}, "values": {"band_gap_in_GLLB-SC_in_eV": 1.23, "excess_of_the_least_direct_gap_over_the_band_gap_in_GLLB-SC_in_eV": 0}, "structure": {"cell": {"a": 12.758, "b": 7.512, "c": 12.707, "beta": 109.69}, "sites": [["Ag", "4a", 0, 0.0906, 0], ["Ag", "4a", 0.2044, 0.2883, 0.6659], ["In", "4a", 0.0231, 0.4051, 0.3102], ["In", "4a", 0.3406, 0.0632, 0.0084], ["Ge", "4a", 0.2747, 0.2364, 0.2502], ["Se", "4a", 0.0135, 0.2612, 0.4942], ["Se", "4a", 0.1953, 0.0082, 0.8072], ["Se", "4a", 0.1967, 0.2666, 0.0567], ["Se", "4a", 0.2305, 0.4863, 0.3374], ["Se", "4a", 0.3941, 0.2347, 0.6217], ["Se", "4a", 0.4674, 0.2455, 0.2949]], "relaxed_in": "r²SCAN+rVV10", "starting_structure": "a measured one from the Crystallography Open Database"}, "notes_on_the_results": {"notes": ["Band gap in GLLB-SC, by GPAW, on the structure that r²SCAN+rVV10 gave: 1.23 eV, direct, at Γ.", "The Kohn–Sham levels lie 0.84 eV apart, and the derivative discontinuity raises the empty ones by 0.39 eV.", "Band gap in r²SCAN+rVV10 itself, by our DFT code in the ground state: 0.77 eV, direct, at Γ."]}, "run_times": {"this_calculation": ["GPAW, GLLB-SC ground state and band-edge search (22 atoms, 32 k-points): 8.9 min on 16 vCPUs (AMD EPYC)."]}}